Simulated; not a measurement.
{"formula": "MnGa2Br6Cl2", "space_group": "C2/m", "property": "band gap", "method": {"name": "HSE06, without phonons or spin–orbit coupling", "program": "dft"}, "notes": ["Whether the gap is direct is judged in the zone of the magnetic cell, which is twice as large as the crystal's primitive cell and folds its bands.", "Excitations within a partly filled d shell can absorb light far below this gap.", "The remaining notes are on the crystal's structure and ground state.", "r²SCAN+U+rVV10 can choose the wrong magnetic order, or give one to a crystal that really has none."], "values": {"band_gap_eV": 4.23, "gap_type": "direct", "least_direct_gap_eV": 4.23, "sizes_of_the_largest_moments_within_atomic_spheres_μB": {"Mn": 4.52}}, "structure": {"cell": {"a": 12.182, "b": 8.9, "c": 6.09, "beta": 96.43}, "sites": [["Mn", "2a", 0, 0, 0], ["Ga", "4i", 0.1989, 0, 0.6393], ["Br", "4i", 0.3835, 0, 0.7519], ["Br", "8j", 0.1017, 0.2056, 0.7689], ["Cl", "4i", 0.1781, 0, 0.2723]], "relaxed_in": "r²SCAN+U+rVV10 (U = 1.7 eV on Mn)", "starting_structure": "a calculated one from the Open Quantum Materials Database"}, "ground_state": {"method": "r²SCAN+U+rVV10", "program": "dft", "energy_above_hull_meV_per_atom": 0, "band_gap_eV": 3.48, "magnetic_order": "antiferromagnetic"}, "notes_on_the_results": {"on_the_method": {"known_error": "We have no test on such salts of divalent manganese, and in our tests on ten ionic halides without moments, to which it gave 4 to 6 eV, HSE06 was 1.1 to 2.6 eV narrower than the measured band gap."}}, "run_times": {"this_property": ["HSE06 single point with band energies (22 atoms, 12 k-points, bands at 4 k-points, spin-polarised): 71 s on 32 vCPUs (Intel Xeon)."]}}